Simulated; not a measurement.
{"formula": "GaAl3As4", "space_group": "P-43m", "property": "point defect", "of": {"defect": "Ga on Al's site"}, "method": {"name": "HSE06 supercell at one k-point, with the atoms held where r²SCAN left them after a search in PBEsol, and corrected for its size", "program": "VASP 6.6.1, with our DFT code for the band gap and the permittivities, and pydefect 0.10.1 for the correction", "known_error": "This sort of defect wasn't checked systematically, but donors' levels deeper than 0.1 eV were 0.3 eV from measured ones on average, and anion vacancies' 0.5 eV."}, "notes": ["VASP then ran HSE06 on one of the defect's structures and on the perfect cell, with the atoms held. Those are the states that were stable in r²SCAN or might become so, and the hybrid hasn't tested any other charge. The valence-band top is the perfect cell's highest level, moved by r²SCAN's step from its k-point to the true top, and the gap of 1.9 eV is HSE06's by our DFT code.", "An electron that might trap itself beside it wasn't sought. Only the nearest neighbours are listed, so longer bonds may be left out.", "The remaining notes are on the crystal's structure and ground state.", "The gap in r²SCAN is typically 20 to 30% too narrow, by our tests."], "structure": {"cell": {"a": 5.677}, "sites": [["Ga", "1a", 0, 0, 0], ["Al", "3c", 0, 0.5, 0.5], ["As", "4e", 0.2504, 0.2504, 0.2504]], "relaxed_in": "r²SCAN", "starting_structure": "an ordered model of a disordered alloy, made by putting other elements into a structure from the Materials Project or the Crystallography Open Database and relaxing it with the learned potential PET-OMat"}, "values": {"host_band_gap_eV": 1.9, "stable_charges": [0], "transition_levels": []}, "ground_state": {"method": "r²SCAN", "program": "our DFT code", "energy_above_hull_meV_per_atom": 3, "magnetic_order": "none"}, "notes_on_the_results": {"notes": ["Charges from +2 to −2 were calculated, in a supercell of 48 atoms whose images lie 9.8 Å apart. There, at one mean-value k-point, away from Γ, VASP relaxed 13 defect structures with PBEsol, and then, with r²SCAN, the best at each charge that the defect held. A relaxation stops, often at its first step in the second functional, once it is predicted to gain under 4 meV more in the first or 8 meV in the second, and that gain is counted. One that runs out of steps may have up to 50 meV left. The size correction (after Kumagai and Oba) uses a static permittivity of 11.0.", "The defect is neutral at every Fermi level, with no level found in the gap. No positive state was found to be stable in the gap. No negative state was found to be stable in the gap.", "Counting from the valence-band top, the study from r²SCAN's energies, in the same gap, has no level in the gap.", "At a charge of 0, it has 4 As at 2.46 Å, where Al had 4 As at 2.46 Å."]}, "run_times": {"this_property": ["Our DFT code, r²SCAN single point (8 atoms, 54 k-points): 6 s on 4 vCPUs (AMD EPYC).", "Our DFT code, HSE06 single point with band energies (8 atoms, 54 k-points, bands at 1 k-point): 14 s on 16 vCPUs (AMD EPYC).", "Our DFT code, r²SCAN single point with band energies (8 atoms, 5×5×5 k-mesh, bands at 4 k-points): 4 s on 4 vCPUs (AMD EPYC).", "Our DFT code, r²SCAN DFPT Γ-point phonons, permittivity and Born charges with their ground state (8 atoms, 5×5×5 k-mesh, 5×5×5 k-mesh for the density and further k-points of its own for the field's response): 24 s on 16 vCPUs (AMD EPYC).", "pydefect, finite-size charge corrections, 13 runs: 1 to 2 s each on 4 vCPUs (AMD EPYC), summing to 25 s.", "Its runs, timed or not, include those on the perfect crystal, and the semilocal search for the defect's structures."]}}